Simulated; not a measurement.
{"material": "amorphous Ta₀.₆Al₀.₄O₂.₁ on 4H-SiC", "family": "amorphous insulators on GaN and silicon carbide", "design": {"channel": "4H-SiC", "host": "Ta", "guest": "Al", "share": 0.4, "nitrogen": 0}, "what": "one cell of amorphous Ta₀.₆Al₀.₄O₂.₁", "formula": "Al14Ta20O71", "method": "Quenched from the melt with the learned potential PET-MAD, which also gave the vibrations, and relaxed with its cell in r²SCAN (our DFT code). The gap with vibrations is from one snapshot, so its difference from the gap at rest is noisy. A gap is at Γ. It passes over one filled level for every 20 anions, and up to as many empty ones that are spread over fewer than ten atoms. The optical permittivity is from r²SCAN in VASP.", "check_against_measurements": {"summary": "Barriers for holes were compared with 18 photoemission values from three groups, mostly of simple oxides on GaN. A change of insulator within one group's values was 0.63 eV off, against 1.03 eV for predicting no change, but among the metal oxides alone it was hardly better than predicting no change. Barriers for electrons failed the same check (1.6 eV off, no better than no change), and oxynitrides, the interface's own dipole and the other properties are unchecked.", "properties": {"barrier for holes": {"bar": "missed, with an error in a change of 0.63 eV, where 0.5 was allowed and predicting no change gives 1.03", "least_change_taken_as_resolved": "0.65 eV"}}, "failed": {"barrier for electrons": "an error in a change of 1.63 eV, against a bar of 0.50 and 1.60 for predicting no change"}}, "caveats": ["The hybrid's gaps of these glasses can miss those of real films by about 2 eV either way. Silica's is 9.9 eV against a measured 8.9 (Afanas'ev and Stesmans, 2000), and MgO's barriers on GaN are 2.3 eV for holes and 0.1 for electrons, against a measured 1.2 and 2.8 (Supardan and colleagues, 2019)."], "caution": "Some of these results are doubtful; see the notes after them.", "quench_ps": 13.8, "partly_crystallised": false, "density_g_cm3": 5.289, "optical_permittivity_zz": 3.161, "gap_ev": {"r2scan": 4.185, "hse06": 5.308, "dielectric_dependent_pbe0": 6.715, "dielectric_dependent_pbe0_with_vibrations": 6.285}, "cations": {"Al": {"anions_around": 4.357, "median_bond_angstrom": 1.784}, "Ta": {"anions_around": 5.55, "median_bond_angstrom": 1.958}}, "largest_force_left_ev_angstrom": 0.064, "structure_from_learned_potential": {"lattice_angstrom": [[11.74, 0.0, 0.0], [0.0, 11.74, 0.0], [0.0, 0.0, 11.74]], "sites_fractional": [["O", 0.4855, 0.9563, 0.7987], ["O", 0.058, 0.8101, 0.4677], ["O", 0.5182, 0.4059, 0.1046], ["O", 0.5898, 0.7341, 0.4093], ["O", 0.9084, 0.599, 0.2376], ["O", 0.1893, 0.2031, 0.2866], ["O", 0.7414, 0.884, 0.6941], ["O", 0.7759, 0.5678, 0.7779], ["Ta", 0.5104, 0.0653, 0.9116], ["O", 0.1754, 0.5415, 0.1057], ["Ta", 0.8706, 0.7276, 0.113], ["O", 0.8445, 0.2194, 0.5138], ["O", 0.6642, 0.4198, 0.9409], ["Ta", 0.7904, 0.5629, 0.6222], ["Ta", 0.7686, 0.5154, 0.2832], ["O", 0.0622, 0.6276, 0.9065], ["Al", 0.2827, 0.1653, 0.6028], ["O", 0.2965, 0.0271, 0.6749], ["O", 0.9906, 0.0116, 0.363], ["O", 0.3616, 0.5588, 0.0142], ["Al", 0.4473, 0.9372, 0.1681], ["Al", 0.9367, 0.2049, 0.1042], ["Ta", 0.7777, 0.0121, 0.7899], ["O", 0.0656, 0.9727, 0.6308], ["O", 0.6403, 0.2413, 0.4616], ["O", 0.6733, 0.0178, 0.9044], ["Ta", 0.0954, 0.972, 0.4724], ["O", 0.3924, 0.7991, 0.1722], ["O", 0.6415, 0.6601, 0.606], ["O", 0.0343, 0.2063, 0.9867], ["Al", 0.4542, 0.2952, 0.7464], ["O", 0.2729, 0.6067, 0.8153], ["O", 0.3956, 0.558, 0.2377], ["O", 0.7419, 0.8817, 0.4463], ["Ta", 0.1928, 0.5463, 0.9369], ["O", 0.3891, 0.1546, 0.4764], ["Al", 0.1634, 0.9776, 0.7436], ["O", 0.3309, 0.8003, 0.667], ["O", 0.7538, 0.1396, 0.7039], ["Al", 0.5974, 0.5853, 0.4553], ["O", 0.7454, 0.4472, 0.1481], ["O", 0.4421, 0.9937, 0.0311], ["O", 0.2025, 0.681, 0.2703], ["Ta", 0.6841, 0.8212, 0.3024], ["Ta", 0.2908, 0.1024, 0.356], ["Al", 0.7111, 0.2489, 0.6064], ["Al", 0.0683, 0.2882, 0.3162], ["O", 0.9828, 0.2892, 0.7226], ["O", 0.5871, 0.9109, 0.2239], ["O", 0.0602, 0.5829, 0.4054], ["Ta", 0.025, 0.6698, 0.5328], ["O", 0.7768, 0.3902, 0.6189], ["Ta", 0.6573, 0.8208, 0.5698], ["Ta", 0.7679, 0.2272, 0.3468], ["O", 0.177, 0.1207, 0.4999], ["O", 0.0491, 0.317, 0.4644], ["O", 0.4468, 0.4155, 0.8325], ["O", 0.9129, 0.0204, 0.8657], ["O", 0.3697, 0.3002, 0.6176], ["O", 0.5214, 0.4683, 0.5172], ["O", 0.811, 0.6222, 0.0138], ["O", 0.9183, 0.8173, 0.9888], ["Ta", 0.0886, 0.7923, 0.971], ["Al", 0.0223, 0.0486, 0.971], ["O", 0.6671, 0.2625, 0.2301], ["O", 0.9406, 0.2321, 0.2524], ["O", 0.5825, 0.6177, 0.9281], ["O", 0.5824, 0.1952, 0.0018], ["O", 0.8147, 0.252, 0.0383], ["O", 0.1328, 0.6595, 0.6411], ["Al", 0.4858, 0.4433, 0.2488], ["Ta", 0.0775, 0.5766, 0.2401], ["O", 0.1128, 0.9391, 0.0188], ["O", 0.7206, 0.6882, 0.2175], ["O", 0.2293, 0.7289, 0.0156], ["O", 0.1499, 0.8366, 0.8131], ["O", 0.8271, 0.3856, 0.3584], ["O", 0.8369, 0.8633, 0.2221], ["Ta", 0.1008, 0.2513, 0.8288], ["O", 0.6028, 0.5138, 0.3149], ["O", 0.9406, 0.0539, 0.1091], ["Ta", 0.3128, 0.6647, 0.1564], ["O", 0.0332, 0.7121, 0.1265], ["Ta", 0.4956, 0.4906, 0.9602], ["O", 0.1584, 0.3903, 0.8927], ["O", 0.9503, 0.5041, 0.588], ["O", 0.2014, 0.233, 0.7146], ["O", 0.7506, 0.5675, 0.4535], ["O", 0.8751, 0.7017, 0.5959], ["Ta", 0.4876, 0.3141, 0.4972], ["Al", 0.8986, 0.0033, 0.2445], ["Ta", 0.6712, 0.3073, 0.0661], ["Al", 0.2308, 0.7237, 0.7343], ["O", 0.5265, 0.9018, 0.5794], ["Al", 0.722, 0.56, 0.915], ["O", 0.3919, 0.0482, 0.2494], ["O", 0.1217, 0.0823, 0.8464], ["O", 0.5734, 0.279, 0.657], ["O", 0.4282, 0.1785, 0.8332], ["O", 0.7819, 0.0767, 0.3041], ["Al", 0.4088, 0.9207, 0.6778], ["O", 0.231, 0.9529, 0.3818], ["Ta", 0.9409, 0.3393, 0.5739], ["O", 0.0788, 0.4199, 0.2509], ["O", 0.4434, 0.3366, 0.345]]}, "structure_after_r2scan": {"lattice_angstrom": [[12.289, -0.186, -0.028], [-0.186, 11.33, -0.036], [-0.028, -0.036, 11.578]], "sites_fractional": [["O", 0.4758, 0.9399, 0.803], ["O", 0.0526, 0.7979, 0.4484], ["O", 0.5243, 0.4095, 0.1043], ["O", 0.6078, 0.7453, 0.4118], ["O", 0.9129, 0.6001, 0.2413], ["O", 0.1804, 0.2047, 0.281], ["O", 0.7344, 0.878, 0.6972], ["O", 0.7758, 0.5836, 0.7832], ["Ta", 0.5144, 0.0538, 0.9136], ["O", 0.1842, 0.5319, 0.1134], ["Ta", 0.8837, 0.7355, 0.1228], ["O", 0.8259, 0.2091, 0.5145], ["O", 0.662, 0.4315, 0.9386], ["Ta", 0.7922, 0.5694, 0.6259], ["Ta", 0.7688, 0.5259, 0.2854], ["O", 0.0767, 0.6239, 0.9108], ["Al", 0.2835, 0.1672, 0.6015], ["O", 0.298, 0.0289, 0.6791], ["O", 0.987, 0.0202, 0.3696], ["O", 0.3654, 0.5619, 0.019], ["Al", 0.4544, 0.9381, 0.181], ["Al", 0.9322, 0.2105, 0.0891], ["Ta", 0.7709, 0.0084, 0.7948], ["O", 0.0782, 0.9571, 0.6246], ["O", 0.6325, 0.2369, 0.4607], ["O", 0.6678, 0.0008, 0.9087], ["Ta", 0.0943, 0.9645, 0.4633], ["O", 0.3937, 0.7979, 0.19], ["O", 0.6457, 0.659, 0.6076], ["O", 0.0262, 0.2115, 0.9736], ["Al", 0.4601, 0.2932, 0.7513], ["O", 0.2781, 0.6068, 0.8159], ["O", 0.3979, 0.5517, 0.2475], ["O", 0.7371, 0.9077, 0.4609], ["Ta", 0.2026, 0.5458, 0.9413], ["O", 0.3805, 0.1562, 0.4749], ["Al", 0.1689, 0.9744, 0.7405], ["O", 0.3238, 0.7963, 0.6526], ["O", 0.7405, 0.1407, 0.7126], ["Al", 0.6046, 0.5893, 0.4567], ["O", 0.742, 0.456, 0.1484], ["O", 0.4502, 0.9891, 0.0401], ["O", 0.2039, 0.6702, 0.281], ["Ta", 0.705, 0.854, 0.3055], ["Ta", 0.2823, 0.1055, 0.3488], ["Al", 0.7033, 0.2476, 0.6092], ["Al", 0.0565, 0.2765, 0.3093], ["O", 0.9802, 0.2848, 0.7163], ["O", 0.5913, 0.9156, 0.2288], ["O", 0.0622, 0.5605, 0.4052], ["Ta", 0.0263, 0.6579, 0.5302], ["O", 0.7752, 0.3896, 0.6233], ["Ta", 0.6446, 0.8276, 0.5681], ["Ta", 0.7512, 0.2222, 0.3475], ["O", 0.1825, 0.1159, 0.4959], ["O", 0.0299, 0.3032, 0.4576], ["O", 0.4545, 0.42, 0.8352], ["O", 0.9071, 0.0176, 0.8592], ["O", 0.3755, 0.3004, 0.625], ["O", 0.5222, 0.4705, 0.5142], ["O", 0.8031, 0.6425, 0.0218], ["O", 0.9416, 0.8185, 0.9939], ["Ta", 0.102, 0.794, 0.9781], ["Al", 0.0169, 0.0456, 0.9622], ["O", 0.6619, 0.2568, 0.2245], ["O", 0.9341, 0.2072, 0.2464], ["O", 0.5839, 0.6343, 0.9347], ["O", 0.5921, 0.1938, 0.993], ["O", 0.8136, 0.2638, 0.0353], ["O", 0.13, 0.6554, 0.64], ["Al", 0.4929, 0.4434, 0.2508], ["Ta", 0.0775, 0.5694, 0.2386], ["O", 0.1175, 0.9508, 0.018], ["O", 0.7389, 0.7016, 0.238], ["O", 0.2349, 0.7319, 0.0284], ["O", 0.1612, 0.8337, 0.8161], ["O", 0.8198, 0.3778, 0.3516], ["O", 0.8509, 0.8781, 0.2208], ["Ta", 0.0987, 0.252, 0.8179], ["O", 0.6077, 0.5186, 0.3133], ["O", 0.9365, 0.0541, 0.0949], ["Ta", 0.3139, 0.6588, 0.1704], ["O", 0.0414, 0.7072, 0.131], ["Ta", 0.4976, 0.5015, 0.9647], ["O", 0.1652, 0.3879, 0.8912], ["O", 0.9427, 0.5, 0.5846], ["O", 0.1946, 0.2371, 0.7015], ["O", 0.7504, 0.5638, 0.457], ["O", 0.8861, 0.7025, 0.5949], ["Ta", 0.4861, 0.3104, 0.4985], ["Al", 0.9052, 0.0331, 0.2435], ["Ta", 0.674, 0.3133, 0.0604], ["Al", 0.231, 0.7196, 0.7304], ["O", 0.5197, 0.9088, 0.5812], ["Al", 0.7168, 0.5789, 0.9191], ["O", 0.3908, 0.0518, 0.2542], ["O", 0.1149, 0.0803, 0.8374], ["O", 0.5707, 0.2771, 0.6565], ["O", 0.4361, 0.1716, 0.8371], ["O", 0.7723, 0.0631, 0.3005], ["Al", 0.4033, 0.9187, 0.6755], ["O", 0.2164, 0.9517, 0.3598], ["Ta", 0.9287, 0.3303, 0.5692], ["O", 0.0518, 0.4062, 0.2301], ["O", 0.4503, 0.3282, 0.3412]]}, "notes_on_the_results": {"known_limit": "Against 12 measured cases on GaN and SiC, ten of this method's conduction edges were within about 0.8 eV, as often high as low. MgO's was about 3 eV too low, and that of an oxide of Al and Ti 1.5 eV too high. So a change in the barrier for electrons between insulators was no better than predicting none. "}, "run_times": ["r²SCAN and HSE06 on the channel's crystal in our DFT code (8 atoms): 8 s on 16 vCPUs (Intel Xeon).", "melt, quench and vibrations of the glass with PET-MAD, 6 runs (105 atoms): 1,544 to 1,998 s each on 4 vCPUs (AMD EPYC, Intel Xeon).", "r²SCAN relaxation of the glass in our DFT code, 6 runs (105 atoms): 143 to 488 s each on 16 vCPUs (AMD EPYC).", "levels of the glass in our DFT code, once with HSE06 and twice with dielectric-dependent PBE0, 6 runs (105 atoms): 181 to 343 s each on 16 vCPUs (AMD EPYC).", "melt and quench of the insulator on the channel with PET-MAD, 10 runs (273 atoms): 668 to 1,260 s each on 16 vCPUs (AMD EPYC, Intel Xeon).", "r²SCAN relaxation of the stack in our DFT code, 10 runs (369 atoms): 158 to 408 s each on 16 vCPUs (AMD EPYC, Intel Xeon)."]}